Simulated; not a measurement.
{"formula": "ScPd2Ga", "space_group": "Fm-3m", "property": "dilute substitutional solute", "of": {"solute": "Mn"}, "method": {"name": "r²SCAN supercell, relaxed in a fixed cell and corrected for its strain", "program": "dft", "known_error": "In pure non-magnetic metals, plain r²SCAN missed 22 measured heats of solution by 0.13 eV on average and up to 0.5, 32 changes of volume by 0.6 Å³ and up to 3.8, with transition metals' the worst, and 18 bindings with a vacancy by 0.07 eV and up to 0.2, and all three heats at saturation were 0.3 to 0.7 eV too high; no compound was checked."}, "notes": ["One atom of Mn took the place of one of Sc or Ga or Pd in a supercell of 64 atoms that repeats every 11.0 Å, and the atoms were relaxed in the fixed cell. Each of three unlike sites was calculated."], "caution": "The crystal's structure or ground state is in some doubt; see the notes after the results.", "structure": {"cell": {"a": 6.336}, "sites": [["Sc", "4a", 0, 0, 0], ["Pd", "8c", 0.25, 0.25, 0.25], ["Ga", "4b", 0.5, 0.5, 0.5]], "relaxed_in": "r²SCAN", "starting_structure": "a measured one from the Crystallography Open Database"}, "values": {"replaces": "Sc", "heat_of_solution_from_its_element_eV": -0.22, "chemical_potential_of_the_replaced_atom_for_that_heat_from_its_element_eV": -1.38, "heat_of_solution_at_saturation_eV": 0.13, "change_of_volume_Å3_per_solute_atom": -4.4, "solute_moment_μB": 4.0}, "ground_state": {"method": "r²SCAN", "program": "dft", "energy_above_hull_meV_per_atom": 0, "magnetic_order": "none"}, "notes_on_the_results": {"notes": ["Its heat of solution on Sc is −0.22 eV, counted from antiferromagnetic δ-Mn (space group Im-3m, lower in r²SCAN than its usual form), so dissolving it gives off heat. That is for the growth of the host that favours the solute most, with a chemical potential, counted from the element at 0 K, of −1.38 eV for Sc, in equilibrium with solid Sc₂Pd₅Ga from Alexandria and solid ScPd₃Ga₂ (structure by analogy). The heat would be 0.00 eV on Ga and 0.49 eV on Pd, in the growth that favours each. So those differences needn't be site preferences. The Mn prefers the site of Sc to that of Ga by 0.34 eV where the host is grown poorest in Sc or Pd, and the site of Ga to that of Sc by 0.13 eV where it is poorest in Ga. At saturation the heat on Sc is 0.13 eV, with chemical potentials, counted from the elements at 0 K, of −0.24 eV for Mn and −1.26 eV for Sc, in equilibrium with solid ScPd₃Ga₂ (structure by analogy) and solid MnPd from the Materials Project. That heat depends on how stable solid ScPd₃Ga₂ really is, for which only a predicted structure was used. The higher the heat at saturation, the less dissolves.", "With the Mn on Sc, relaxing moves the nearest atoms: 8 Pd by between 0.60 Å inwards and 0.36 Å outwards; 6 Ga by 0.06 Å outwards on average. The Mn ends 0.47 Å off the site, and as nearest neighbours has 8 Pd at 2.62 to 2.69 Å and 6 Ga at 2.94 to 3.53 Å. By the cell's stress and the host's bulk modulus, each atom of Mn would shrink the crystal by 4.4 Å³, or 28% of a mean atom's volume. One Ga lies 7.1 Å away, about as far as the supercell reaches, yet its bond to one Sc, which is 4.5 Å from the defect, goes from 3.31 to 3.41 Å. So the distortion may be that of the defect and its copies together, and a lone one's may differ. The solute is set against the supercell relaxed without it, which lies 0.07 eV under the undistorted crystal. The Mn has a moment of 4.05 μB. A real solute's may fluctuate or be screened, which this calculation can't show, and its size and heat depend on it. The cell has a net moment of 4.26 μB, along the solute's.", "On Ga the Mn would change the volume by +2.4 Å³, has a moment of 4.25 μB, and has 8 Pd at 2.74 Å and 6 Sc at 3.19 to 3.23 Å. On Pd it would change the volume by +1.9 Å³, has a moment of 3.96 μB, and has 4 Ga at 2.75 Å, 4 Sc at 2.85 Å and 6 Pd at 3.00 to 3.19 Å.", "No site between the atoms was calculated. Each cell was relaxed again after the Mn had been pushed 0.3 Å off its place, so that no symmetry could hold it. That lowered the cell's energy by 0.18 eV for the lone Mn on Sc, 0.08 eV for the lone Mn on Ga and 0.10 eV for the lone Mn on Pd, and the results above are for those forms. A lower form may still have been missed. Zero-point motion and the entropy of vibrations are left out.", "The remaining notes are on the crystal's structure and ground state.", "Learned potentials relaxed some other structures of this formula and put them higher, and DFT didn't calculate them, so one may still be lower."]}, "run_times": {"this_property": ["Choice of a supercell: 3 s on 16 vCPUs (AMD EPYC).", "r²SCAN single point, 3 runs (4 atoms, 3,456 k-points): 8 to 10 s each on 4 vCPUs (AMD EPYC), summing to 27 s.", "r²SCAN single point, 12 runs (64 atoms): from 22 s (3×3×3 k-mesh, spin-polarised) to 8.0 min (6×6×6 k-mesh) on 16 vCPUs (AMD EPYC), summing to 38 min.", "r²SCAN single point, 3 runs (64 atoms, 6×6×6 k-mesh, spin-polarised): 13 to 16 min each on 32 vCPUs (Intel Xeon), summing to 44 min.", "r²SCAN relaxation in a fixed cell, 15 runs (64 atoms, 3×3×3 k-mesh): from 14 s (3 steps) to 9.7 min (spin-polarised, 10 steps) on 16 vCPUs (AMD EPYC), summing to 39 min.", "Together these used 44 vCPU-hours.", "Its runs, timed or not, include those on the perfect crystal, but not any shared ones behind its elements' energies and its competing phases."]}}